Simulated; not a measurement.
{"material": "amorphous Si₅₈Ca₄₂ oxide", "nominal_atomic_percent": {"Ca": 16.28, "O": 61.24, "Si": 22.48}, "how_its_cells_were_made": "The learned potential PET-MAD-S 1.6 cooled 6 melts of about 98 atoms (starting temperature 3600 to 4100 K) at 78 to 91 K/ps, with its pressure corrected to DFT's, to 45% of their starting temperature, and then to 300 K in a few ps. VASP, in r²SCAN+rVV10 without spin, then relaxed each glass's atoms and volume at 0 K. Springs kept the hot anions from pairing. So fast a quench leaves more disorder than a real glass has, and the composition may really crystallise or unmix.", "cell": "Number 6 of 6. One cell's values scatter about the glass's.", "atoms_in_the_cell": {"Ca": 16, "O": 62, "Si": 23}, "structure": {"method": "A learned potential's quench, last relaxed in r²SCAN+rVV10 by our DFT code.", "cubic_cell_side_angstrom": 11.124, "positions_angstrom": {"Ca": [[6.28, 1.12, 4.73], [9.45, 2.33, 9.84], [5.54, 9.84, 0.23], [6.13, 2.01, 8.66], [6.99, 5.88, 9.94], [9.29, 2.55, 3.15], [4.09, 3.72, 6.33], [1.95, 2.69, 3.9], [1.87, 1.51, 0.76], [3.7, 10.35, 3.4], [1.59, 8.76, 6.19], [10.81, 7.49, 9.02], [6.01, 7.17, 5.68], [5.7, 4.62, 2.79], [3.25, 6.65, 0.01], [8.64, 6.38, 2.21]], "O": [[8.18, 0.87, 8.83], [4.22, 3.34, 8.56], [8.04, 7.43, 0.25], [7.42, 4.79, 1.25], [8.74, 9.7, 7.66], [1.25, 6.1, 2.32], [6.06, 2.66, 1.3], [7.59, 9.66, 10.07], [2.36, 4.56, 10.2], [1.19, 7.05, 7.5], [1.29, 3.4, 1.94], [8.75, 2.42, 0.9], [5.63, 0.81, 10.54], [10.34, 7.2, 3.99], [10.82, 7.95, 1.76], [10.98, 2.32, 4.74], [3.85, 1.68, 4.95], [10.27, 10.67, 2.96], [4.21, 0.68, 1.64], [3.45, 6.26, 6.21], [1.84, 4.57, 7.21], [4.03, 0.4, 7.28], [4.18, 7.36, 4.13], [5.99, 6.97, 8.01], [1.65, 0.53, 2.9], [8.44, 9.01, 3.95], [8.5, 7.11, 5.82], [10.36, 9.1, 5.75], [10.14, 4.67, 2.71], [7.99, 4.62, 6.6], [10.82, 2.88, 7.36], [3.78, 2.63, 11.1], [10.33, 0.47, 6.57], [10.06, 9.05, 10.68], [7.9, 0.47, 3.41], [11.12, 4.81, 9.01], [7.4, 3.26, 4.21], [0.05, 5.02, 0.32], [1.3, 9.02, 3.29], [0.55, 2.57, 10.35], [6.23, 10.47, 8.04], [2.6, 10.47, 5.37], [8.25, 9.81, 1.43], [4.88, 5.05, 10.52], [5.74, 4.94, 5.29], [8.86, 6.42, 8.4], [1.29, 7.88, 10.69], [3.43, 6.54, 8.68], [5.02, 8.94, 2.22], [1.72, 1.61, 6.44], [6.25, 2.64, 6.45], [10.43, 5.37, 6.52], [1.64, 6.99, 4.54], [4.73, 8.2, 10.1], [0.29, 9.59, 8.01], [0.85, 10.19, 0.97], [4.48, 6.31, 1.82], [7.38, 3.46, 10.07], [4.2, 8.83, 7.48], [5.49, 10.15, 5.48], [6.58, 6.89, 3.29], [3.17, 4.67, 4.19]], "Si": [[8.51, 8.92, 0.08], [9.4, 8.12, 4.89], [10.22, 10.07, 7.1], [0.09, 1.77, 6.21], [4.99, 10.2, 7.01], [5.15, 7.43, 2.74], [3.9, 3.91, 10.01], [0.38, 4.75, 1.91], [7.45, 3.33, 0.58], [3.04, 0.73, 6.01], [0.21, 4.42, 7.45], [3.06, 6.21, 4.58], [6.91, 3.88, 5.63], [0.79, 4.14, 10.3], [8.67, 10.3, 2.94], [4.68, 7.66, 8.6], [0.7, 10.41, 2.61], [2.44, 6.12, 7.47], [8.92, 5.9, 6.91], [0.65, 7.42, 3.16], [0.29, 8.72, 0.45], [4.97, 1.65, 0.6], [7.73, 10.49, 8.66]]}}, "density": {"method": "The volume that VASP's r²SCAN+rVV10 gave after the learned potential's quench.", "known_error": "It was 4% from the measured density (root mean square) in 45 oxide glasses and dense films.", "g_per_cm3": 2.75}, "thermal_conductivity": {"method": "Calculated by the harmonic theory of Allen and Feldman, in r²SCAN+rVV10 without spin, by our plane-wave PAW DFT code. That relaxed the cell's atoms again at its volume, to 0.003 eV/Å, and found its force constants by perturbation theory, at 500 eV and Γ. They were interpolated to 4×4×4 wavevectors, with the long-ranged forces of the Born charges. A mode's diffusivity sums its couplings to the others by the heat flux, and we gave that sum's delta function a Gaussian's standard deviation of 1.3 meV, which is four spacings of the lower half of the modes. The modes have Bose–Einstein statistics, and the structure is frozen at every temperature. Anharmonicity, the long free paths of sound waves, any electrons' heat and a film's interfaces are left out.", "known_error": "It usually reads low, and it failed its check on films. For about 55 bulk oxide glasses at room temperature, it gave a median 0.8 of the measured value, and 0.65 to 1.1 for eight in ten. About a quarter of those were measured as diffusivities, which we multiplied by our own heat capacities. For 19 oxide and nitride films the median was 0.8 too, but that range was 0.5 to 1.6, and it predicted the changes between one laboratory's films no better than assuming none. In–Zn and In–Ga–Zn oxides read 0.45 to 0.75, and no oxide of Hf or Zr could be checked. Other temperatures are nearly unchecked, and the cold values can be much lower still, as Si₃N₄'s was at 100 K.", "at_300_k_w_per_m_k": 0.848, "along_x_y_and_z_at_300_k_w_per_m_k": [0.822, 0.887, 0.834], "by_temperature_w_per_m_k": {"100 K": 0.465, "150 K": 0.625, "200 K": 0.727, "250 K": 0.797, "300 K": 0.848, "400 K": 0.915, "500 K": 0.957, "600 K": 0.983}}, "dielectric_response": {"method": "Perturbation theory in r²SCAN+rVV10 by our DFT code, on a shifted 2×2×2 mesh, with the ions' part from the harmonic modes at Γ. One soft mode can dominate that part in a cell.", "known_error": "These weren't themselves checked against measurements. In 356 oxide cells both constants were a median 2% above those of a method in VASP, whose static constant erred by about 25% against measured oxides. That one was 1.6 to 1.8 times too high for five of nine films with much La or Zr, and only 0.4 to 0.6 of the four highest measured constants, those of Nb₂O₅, SrTa₂O₆, LaLuO₃ and a bismuth borate.", "electronic_dielectric_constant": 2.6, "static_dielectric_constant": 7.47, "mean_born_charges_e": {"Ca": 2.36, "O": -1.76, "Si": 3.1}}, "run_times": ["r²SCAN+rVV10 relaxation, perturbation theory with a field and Allen–Feldman sums in our DFT code (101 atoms): 433 s on 16 vCPUs (AMD EPYC)."]}